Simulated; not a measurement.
{"formula": "Y3RhPt2Al2Sn", "space_group": "Amm2", "property": "electric field gradients and quadrupole couplings", "method": {"name": "r²SCAN", "program": "dft", "known_error": "These runs use's own PAW data, which differ from the ground state's."}, "notes": ["The gradients are for atoms at rest. Vzz is the tensor's principal value of largest size. A coupling is the size of eQVzz/h, for the isotope's tabulated quadrupole moment Q (Stone, IAEA, INDC(NDS)-0833, 2021). A site's number counts its element's sites in the structure's order.", "Spin–orbit coupling is left out, which can move the gradients at and beside Pt and Sn. In our tests it moved some heavy elements' by next to nothing, and Bi's in Bi₂Se₃ by over half.", "At Y1, Y2, Rh, Al and Sn, a coarser mesh of k-points may change the gradient by up to a quarter, or by 0.04 × 10²¹ V/m² where it is small.", "We haven't compared a gradient at Pt with measurement, so the known error doesn't cover it."], "caution": "Some of these results are doubtful; see the notes after them.", "values": {"sites": {"Y1": {"Vzz_1e21_V_per_m2": -0.38, "asymmetry": 0.73}, "Y2": {"Vzz_1e21_V_per_m2": 3.26, "asymmetry": 0.75}, "Rh": {"Vzz_1e21_V_per_m2": 4.96, "asymmetry": 0.95}, "Pt": {"Vzz_1e21_V_per_m2": 39.2, "asymmetry": 0.05, "Vzz_axis": "along a"}, "Al": {"Vzz_1e21_V_per_m2": 1.16, "asymmetry": 0.78, "isotope": "27Al", "quadrupole_coupling_size_MHz": 4.1, "highest_NQR_line_MHz": 1.12}, "Sn": {"Vzz_1e21_V_per_m2": -5.37, "asymmetry": 0.48}}}, "structure": {"cell": {"a": 3.885, "b": 12.606, "c": 7.424}, "sites": [["Y", "2a", 0, 0, 0], ["Y", "4d", 0, 0.208, 0.3852], ["Rh", "2a", 0, 0, 0.614], ["Pt", "4e", 0.5, 0.1714, 0.0862], ["Al", "4e", 0.5, 0.121, 0.7155], ["Sn", "2b", 0.5, 0, 0.3492]], "relaxed_in": "r²SCAN", "starting_structure": "a calculated one from the Open Quantum Materials Database"}, "ground_state": {"method": "r²SCAN", "program": "dft", "energy_above_hull_meV_per_atom": 51, "magnetic_order": "none"}, "notes_on_the_results": {"notes": ["By Löwdin's projections in the DFT code, Pt's d orbitals hold 9.03 electrons, and dxy + dx²−y² − (dxz + dyz)/2 − dz² is 0.00, with z along the axis of Vzz. These counts move charge from anions to cations, so they compare only between sites with like neighbours, and to about 0.03 electron. A positive imbalance makes Vzz more positive, but uneven p orbitals, which aren't counted, often outweigh it.", "The gradient at Pt is what is left of large parts that cancel.", "Where the asymmetry is near 1, Vzz's sign and axis say little."]}, "run_times": {"this_property": ["r²SCAN single point with electric field gradients (9 atoms, 2,541 k-points): 4.5 min on 4 vCPUs (Intel Xeon).", "r²SCAN single point with electric field gradients on a coarser k-mesh as a check (9 atoms, 1,092 k-points): 2.1 min on 4 vCPUs (Intel Xeon).", "r²SCAN single point (9 atoms, 480 k-points): 43 s on 4 vCPUs (AMD EPYC).", "Together these used 30 vCPU-minutes."]}}